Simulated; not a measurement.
{"film": "amorphous SiO₂ with one OH group to six Si", "guest": "Rh", "charge": "+1", "method": "Plane-wave PAW DFT in our DFT code, at Γ, in fixed periodic cells with one added atom of the guest. Many starts were proposed by a learned potential, and r²SCAN found every structure here, with a cutoff of 330 eV, coarse grids and a held total spin. Energies are single points at those structures, with a free spin and the program's search for lower electronic states, in r²SCAN, r²SCAN+rVV10 and PBEsol at 570 eV, and in HSE06 and DD-PBE0 at 510 eV. (The cutoffs are smooth, and the program's warnings quote their upper ends, 10% higher.) Another method may prefer another site, spin or path than r²SCAN's. DD-PBE0 is PBE0 with 1/ε∞ of exact exchange, here 0.47. A full shell with a wide gap was tested for a magnetic state only in r²SCAN. There is no spin–orbit coupling, and no thermal or zero-point term. A cell's highest filled and lowest empty Kohn–Sham levels are given where they lie at the guest, shifted for its images, which can put them outside the gap.", "cells": "The film is modelled by 5 periodic cells, with no surface, which were chosen from 12 for a low energy and a wide gap. Each was built from chosen groups, with no dangling bond, by Wooten, Winer and Weaire's bond switching on our own rough springs, at a chosen 2.15 g/cm³, so its chemistry is assumed, and a deposited film has more defects. The learned potential PET-MAD-S 1.6 then relaxed each, with or without a brief anneal, and kept whichever of 60 or more local disturbances lowered it, and r²SCAN+rVV10 relaxed it to zero stress. This record uses 3 of them.", "check_against_measurements": "This film and charge haven't been checked. In the method's main check, which it missed, singly charged ions' barriers in SiO₂ and As₂Se₃ were about a quarter too low. Six looser comparisons were from 56% too low to 31% too high, and four disputed or doubtful measurements were missed by factors of 2 to 9.", "known_errors": "Cells' barriers scatter by a median 21% of their mean. A missed chain leaves a barrier too high, and a missed site too low. Searched twice as hard from another seed, 11 barriers under 2.8 eV moved by a mean of 7% (37% at worst). Higher ones are usually too high: 11 moved by a mean of 12% (39% at worst), mostly downwards. The RPA, at r²SCAN's structures, differed from 113 full shells' barriers by a mean of 4%, and VASP's r²SCAN from 14 barriers by 1%. In cells four times as large, 9 barriers at charge +1 moved by a mean of 1.4%, and 3 other saddles weren't found again. Real films have rarer and deeper traps, and other defects, than a few small cells do.", "film_alone": {"atoms_in_a_cell": {"Si": 36, "O": 75, "H": 6}, "density_g_per_cm3": 2.2, "r²SCAN_permittivity_at_Γ_as_a_median_of_three_cells": {"static": 3.94, "optical": 2.13}, "gap_at_Γ_eV": {"r²SCAN": 6.36, "r²SCAN+rVV10": 6.23, "PBEsol": 5.64, "HSE06": 7.5, "DD-PBE0": 10.59}}, "definitions": "A cell's barrier is the highest top on the lowest chain of hops found that takes the guest from its lowest site to a site at least 10 Å away, and counts from the lowest site. The search, in r²SCAN, pulled the guest from the low sites in many directions, ran elastic bands between some of them, converged the saddles that mattered, and relaxed to both sides of each. The other methods were run only at the first site and r²SCAN's one or two highest tops, so they can miss their own highest. It's that atom's own barrier, with no field and no other defect. The charge is the whole cell's, and the barrier has no correction for its images. The film's strain energy is that of its atoms as they stand, with the guest taken away, over the untouched film. Its lasting change compares the last site with the first, each emptied and relaxed. Two of the film's atoms count as bonded up to 0.33 Å over their covalent radii's sum, unless both are Si, Ge, B or P and they share two or more N, O or C neighbours. A bond is listed as broken or made only if their distance also changes by over 0.5 Å, and a metal's contacts with metals, Si or Ge aren't listed.", "this_charge's_mean_energy_over_the_stablest_at_mid-gap_eV": {"r²SCAN": 0.0, "HSE06": 0.0}, "mean_barrier_eV": {"r²SCAN": 0.88, "r²SCAN+rVV10": 0.89, "PBEsol": 0.88, "HSE06": 0.8, "DD-PBE0": 0.83}, "methods_spread_percent_of_r²SCAN's": 10, "methods_agree_on_the_cells'_order": true, "rates": {"about": "log₁₀ of the rate a second of such a move, from each method's mean barrier, with an assumed prefactor of 10¹³ a second, no field, and the film and the charge unchanged. An error of 0.2 eV is 1.5 powers of ten at 400 °C.", "100 °C": {"r²SCAN": 1.1, "r²SCAN+rVV10": 1.0, "PBEsol": 1.1, "HSE06": 2.2, "DD-PBE0": 1.8, "r²SCAN's_slowest_and_fastest_cells": [0.3, 1.7]}, "400 °C": {"r²SCAN": 6.4, "r²SCAN+rVV10": 6.3, "PBEsol": 6.4, "HSE06": 7.0, "DD-PBE0": 6.8, "r²SCAN's_slowest_and_fastest_cells": [6.0, 6.7]}}, "by_cell": {"cell 1": {"search": "467 pulls and 23 bands met 129 sites and 33 converged saddles, in 12,845 force calls, of which the last 4,022 gained little or nothing.", "barrier_eV": {"r²SCAN": 0.85, "r²SCAN+rVV10": 0.87, "PBEsol": 0.81, "HSE06": 0.77, "DD-PBE0": 0.75}, "r²SCAN": {"lowest_site": {"film's_bonds_changed": "none", "neighbours_Å": "O 2.27, O 2.41, O 2.42, O 2.43", "guest's_Bader_charge_e": 0.73, "cell's_moment_μB": 2.0, "guest's_Hirshfeld_moment_μB": 1.8, "highest_filled_level": {"over_the_film's_valence_edge_eV": 1.75, "share_on_the_guest": 0.91}, "lowest_empty_level": {"over_the_film's_valence_edge_eV": 3.96, "share_on_the_guest": 0.87}, "film's_strain_energy_eV": 0.45, "atoms_within_3.6_Å_of_the_guest_xyz": "O -0.87 2.06 -0.40; O 2.01 0.42 -1.26; O -0.78 -1.41 -1.81; O 0.78 -2.30 0.08; H -1.03 2.53 0.45; Si -0.48 -2.72 -0.89; H -0.35 -1.21 -2.65; O -2.14 -0.90 1.82; O 2.22 1.84 0.95; Si 2.51 1.84 -0.62; O -2.82 0.71 -1.32; Si -2.06 2.11 -1.52; O 1.30 0.73 2.99; O -1.74 -2.91 0.08; Si 3.03 -0.85 -1.56; Si 2.32 -2.70 0.47"}, "highest_top": {"distance_from_the_lowest_site_Å": 6.0, "film's_bonds_changed_since_then": "none", "neighbours_Å": "O 2.27, O 2.34, O 2.50, O 2.52, O 2.56, Si 2.62", "guest's_Bader_charge_e": 0.75, "cell's_moment_μB": 2.0, "guest's_Hirshfeld_moment_μB": 1.81, "highest_filled_level": {"over_the_film's_valence_edge_eV": 1.71, "share_on_the_guest": 0.9}, "lowest_empty_level": {"over_the_film's_valence_edge_eV": 3.53, "share_on_the_guest": 0.88}, "film's_strain_energy_eV": 0.7, "atoms_within_3.6_Å_of_the_guest_xyz": "O -0.36 -1.63 1.55; O -0.63 -2.09 -0.85; O 1.85 1.27 1.11; O -0.31 2.50 0.17; O 1.48 1.50 -1.45; Si 1.29 2.29 -0.05; Si -1.07 -2.74 0.59; H -0.40 -1.61 2.52; O -3.00 -0.33 -0.40; Si -0.79 -2.48 -2.42; O 0.12 -1.46 -3.25"}, "hops": [{"top_eV": 0.29, "neighbours_at_the_top_Å": "O 2.20, O 2.25, O 2.37", "next_site_eV": 0.02, "neighbours_there_Å": "O 2.25, O 2.36, O 2.37, O 2.48, O 2.53", "guest_moves_Å": 1.5, "film's_largest_move_Å": 0.9, "lesser_sites_passed": 2}, {"top_eV": 0.66, "neighbours_at_the_top_Å": "O 2.27, O 2.28, O 2.32, O 2.46", "next_site_eV": 0.25, "neighbours_there_Å": "O 2.29, O 2.38, O 2.47, O 2.50, O 2.65", "guest_moves_Å": 3.4, "film's_largest_move_Å": 2.3, "lesser_sites_passed": 2}, {"top_eV": 0.66, "neighbours_at_the_top_Å": "O 2.24, O 2.37, O 2.37, O 2.43", "next_site_eV": 0.48, "neighbours_there_Å": "O 2.26, O 2.35, O 2.39, O 2.48, O 2.60", "guest_moves_Å": 2.7, "film's_largest_move_Å": 0.6, "lesser_sites_passed": 1}, {"top_eV": 0.85, "neighbours_at_the_top_Å": "O 2.27, O 2.34, O 2.50, O 2.52, O 2.56, Si 2.62", "next_site_eV": 0.41, "neighbours_there_Å": "O 2.27, O 2.27, O 2.34", "guest_moves_Å": 2.9, "film's_largest_move_Å": 0.5, "lesser_sites_passed": 1}, {"top_eV": 0.65, "neighbours_at_the_top_Å": "O 2.28, O 2.38, O 2.53", "next_site_eV": 0.19, "neighbours_there_Å": "O 2.26, O 2.33, O 2.42", "guest_moves_Å": 2.6, "film's_largest_move_Å": 2.5, "lesser_sites_passed": 1}, {"top_eV": 0.6, "neighbours_at_the_top_Å": "O 2.27, O 2.29, O 2.61", "next_site_eV": 0.34, "neighbours_there_Å": "O 2.31, O 2.32, O 2.34, O 2.56", "guest_moves_Å": 2.8, "film's_largest_move_Å": 1.1, "lesser_sites_passed": 1}], "film's_bonds_changed_at_the_end": "none", "lasting_change_in_the_film_eV": 0.0}}, "cell 2": {"search": "219 pulls and 7 bands met 122 sites and 23 converged saddles, in 7,426 force calls, of which the last 3,935 gained little or nothing.", "barrier_eV": {"r²SCAN": 0.84, "r²SCAN+rVV10": 0.87, "PBEsol": 0.88, "HSE06": 0.72, "DD-PBE0": 0.74}, "r²SCAN": {"lowest_site": {"film's_bonds_changed": "none", "neighbours_Å": "O 2.29, O 2.30, O 2.51, O 2.60", "guest's_Bader_charge_e": 0.76, "cell's_moment_μB": 2.0, "guest's_Hirshfeld_moment_μB": 1.83, "highest_filled_level": {"over_the_film's_valence_edge_eV": 1.74, "share_on_the_guest": 0.89}, "lowest_empty_level": {"over_the_film's_valence_edge_eV": 3.5, "share_on_the_guest": 0.89}, "film's_strain_energy_eV": 0.45, "atoms_within_3.6_Å_of_the_guest_xyz": "O -1.60 -0.54 1.54; O 1.59 0.49 -1.58; O 1.32 1.56 1.46; O -1.07 -1.89 -1.42; H -1.72 0.17 2.18; H 2.42 0.03 -1.40; O -1.74 2.31 -1.27; O -1.48 0.26 -2.83; O 2.39 -0.78 1.99; O -0.97 -2.96 0.93; O 0.61 3.21 -0.38; Si 1.93 0.64 2.67; Si -1.62 -2.10 2.12; Si -1.43 -1.34 -2.91; Si -1.56 -3.17 -0.56; Si 1.50 3.11 0.95; Si -0.39 3.17 -1.63"}, "highest_top": {"distance_from_the_lowest_site_Å": 8.6, "film's_bonds_changed_since_then": "none", "neighbours_Å": "O 2.25, O 2.60", "guest's_Bader_charge_e": 0.79, "cell's_moment_μB": 2.0, "guest's_Hirshfeld_moment_μB": 1.87, "highest_filled_level": {"over_the_film's_valence_edge_eV": 1.17, "share_on_the_guest": 0.93}, "lowest_empty_level": {"over_the_film's_valence_edge_eV": 3.12, "share_on_the_guest": 0.91}, "film's_strain_energy_eV": 0.52, "atoms_within_3.6_Å_of_the_guest_xyz": "O 0.35 2.00 -0.98; O 0.95 0.13 2.41; H 1.23 2.28 -0.68; O 2.14 -0.29 -1.68; O -0.14 -1.02 -2.74; O 2.77 0.77 0.61; O -1.37 1.17 2.57; Si 3.25 -0.33 -0.50; Si 1.29 -0.28 -3.06; Si 2.42 0.85 2.19; Si 0.11 2.30 -2.60; Si -0.18 0.62 3.52"}, "hops": [{"top_eV": 0.74, "neighbours_at_the_top_Å": "O 2.34, O 2.38", "next_site_eV": 0.53, "neighbours_there_Å": "O 2.36, O 2.55, O 2.58, O 2.59", "guest_moves_Å": 3.8, "film's_largest_move_Å": 0.7, "lesser_sites_passed": 2}, {"top_eV": 0.71, "neighbours_at_the_top_Å": "O 2.26, O 2.37", "next_site_eV": 0.44, "neighbours_there_Å": "O 2.33, O 2.44, O 2.60", "guest_moves_Å": 2.4, "film's_largest_move_Å": 0.3}, {"top_eV": 0.54, "neighbours_at_the_top_Å": "O 2.26, O 2.37, O 2.58", "next_site_eV": 0.17, "neighbours_there_Å": "O 2.32, O 2.35, O 2.36, O 2.67", "guest_moves_Å": 1.8, "film's_largest_move_Å": 1.3}, {"top_eV": 0.59, "neighbours_at_the_top_Å": "O 2.27, O 2.48, O 2.48", "next_site_eV": 0.18, "neighbours_there_Å": "O 2.15, O 2.20, O 2.65", "guest_moves_Å": 3.6, "film's_largest_move_Å": 1.8, "lesser_sites_passed": 5}, {"top_eV": 0.51, "neighbours_at_the_top_Å": "O 2.14, O 2.19, O 2.56", "next_site_eV": 0.39, "neighbours_there_Å": "O 2.12, O 2.18", "guest_moves_Å": 1.2, "film's_largest_move_Å": 0.4}, {"top_eV": 0.84, "neighbours_at_the_top_Å": "O 2.25, O 2.60", "next_site_eV": 0.42, "neighbours_there_Å": "O 2.14, O 2.20", "guest_moves_Å": 4.5, "film's_largest_move_Å": 1.3, "lesser_sites_passed": 2}], "film's_bonds_changed_at_the_end": "none", "lasting_change_in_the_film_eV": 0.0}}, "cell 3": {"search": "171 pulls and 10 bands met 101 sites and 14 converged saddles, in 5,159 force calls, of which the last 4,277 gained little or nothing.", "barrier_eV": {"r²SCAN": 0.94, "r²SCAN+rVV10": 0.94, "PBEsol": 0.93, "HSE06": 0.9, "DD-PBE0": 1.01}, "r²SCAN": {"lowest_site": {"film's_bonds_changed": "none", "neighbours_Å": "O 2.27, O 2.30, O 2.39, O 2.63", "guest's_Bader_charge_e": 0.75, "cell's_moment_μB": 2.0, "guest's_Hirshfeld_moment_μB": 1.82, "highest_filled_level": {"over_the_film's_valence_edge_eV": 1.71, "share_on_the_guest": 0.88}, "lowest_empty_level": {"over_the_film's_valence_edge_eV": 3.79, "share_on_the_guest": 0.88}, "film's_strain_energy_eV": 0.38, "atoms_within_3.6_Å_of_the_guest_xyz": "O 0.92 -1.91 -0.79; O -0.62 2.19 -0.29; O 1.76 0.36 1.57; O -1.56 -0.85 1.94; O 1.98 -0.01 -2.13; H 0.97 -2.75 -0.31; Si 2.40 -1.34 -1.28; H 1.72 1.00 2.29; Si -1.59 2.37 -1.63; O -2.10 -2.54 -0.17; Si -1.86 -2.40 1.42; Si 2.84 -0.89 1.58; Si 0.26 3.34 0.53; O 3.29 -1.05 0.03; O -2.87 1.44 -1.37"}, "highest_top": {"distance_from_the_lowest_site_Å": 5.8, "film's_bonds_changed_since_then": "none", "neighbours_Å": "O 2.21, O 2.21, O 2.47", "guest's_Bader_charge_e": 0.73, "cell's_moment_μB": 2.0, "guest's_Hirshfeld_moment_μB": 1.81, "highest_filled_level": {"over_the_film's_valence_edge_eV": 1.43, "share_on_the_guest": 0.89}, "lowest_empty_level": {"over_the_film's_valence_edge_eV": 3.12, "share_on_the_guest": 0.88}, "film's_strain_energy_eV": 0.48, "atoms_within_3.6_Å_of_the_guest_xyz": "O 0.26 2.19 0.05; O 0.10 -1.62 -1.49; O 1.47 -1.05 1.69; Si 1.31 0.27 2.65; O -0.29 0.46 2.96; Si -1.27 -1.34 -2.38; O 1.96 1.52 1.86; O -1.26 0.19 -2.89; Si -1.14 2.97 -0.44; O -2.50 -1.54 -1.35; Si 1.58 2.76 0.91; O -2.41 2.29 0.30; O 0.91 -3.26 0.38; Si 0.89 -3.07 -1.23; Si 1.30 -2.69 1.84"}, "hops": [{"top_eV": 0.68, "neighbours_at_the_top_Å": "O 2.41, O 2.41, O 2.59", "next_site_eV": 0.23, "neighbours_there_Å": "O 2.27, O 2.41, O 2.49", "guest_moves_Å": 1.9, "film's_largest_move_Å": 0.9, "lesser_sites_passed": 3}, {"top_eV": 0.56, "neighbours_at_the_top_Å": "O 2.28, O 2.38, O 2.47, O 2.66", "next_site_eV": 0.36, "neighbours_there_Å": "O 2.30, O 2.35, O 2.41", "guest_moves_Å": 5.6, "film's_largest_move_Å": 1.7, "lesser_sites_passed": 3}, {"top_eV": 0.64, "top_is": "the highest point of a pull or a band, as no saddle converged", "neighbours_at_the_top_Å": "O 2.20, O 2.45, O 2.64", "next_site_eV": 0.32, "neighbours_there_Å": "O 2.14, O 2.27, O 2.53, O 2.63", "guest_moves_Å": 2.0, "film's_largest_move_Å": 1.3}, {"top_eV": 0.7, "neighbours_at_the_top_Å": "O 2.17, O 2.22, O 2.48, O 2.58", "next_site_eV": 0.41, "neighbours_there_Å": "O 2.17, O 2.17, O 2.39", "guest_moves_Å": 1.7, "film's_largest_move_Å": 1.3, "lesser_sites_passed": 1}, {"top_eV": 0.94, "neighbours_at_the_top_Å": "O 2.21, O 2.21, O 2.47", "next_site_eV": 0.58, "neighbours_there_Å": "O 2.24, O 2.36, O 2.49", "guest_moves_Å": 4.7, "film's_largest_move_Å": 0.8, "lesser_sites_passed": 3}, {"top_eV": 0.9, "neighbours_at_the_top_Å": "O 2.28, O 2.45, O 2.60", "next_site_eV": 0.62, "neighbours_there_Å": "O 2.39, O 2.48, O 2.63", "guest_moves_Å": 3.0, "film's_largest_move_Å": 0.8, "lesser_sites_passed": 2}], "film's_bonds_changed_at_the_end": "none", "lasting_change_in_the_film_eV": 0.0}}}, "run_times": ["further relaxations at one charge, in r²SCAN at the searches' cutoff, in our DFT code, 3 runs (118 atoms): 126 to 201 s each on one H100.", "a stretch of the search for hops, in r²SCAN at the searches' cutoff, in our DFT code, 4 runs (118 atoms): 1,414 to 2,911 s each on one H100.", "bands that could complete a lower chain, in r²SCAN at the searches' cutoff, in our DFT code, 4 runs (118 atoms): 45 to 162 s each on one H100.", "single points in r²SCAN, with the search for lower states, in our DFT code, 10 runs (117 to 118 atoms): 138 to 1,143 s each on 8 vCPUs (AMD EPYC, AMD EPYC 9755, Intel Xeon).", "single points in r²SCAN, then r²SCAN+rVV10, then PBEsol, with the search for lower states, in our DFT code, 9 runs (118 atoms): 165 to 632 s each on 8 vCPUs (AMD EPYC, AMD EPYC 9755, Intel Xeon, Intel Xeon 6975P-C).", "single points in HSE06, then DD-PBE0, with the search for lower states, in our DFT code, 9 runs (118 atoms): 34 to 56 s each on one H100.", "relaxations of the film with the guest taken out, in r²SCAN at the searches' cutoff, in our DFT code, 3 runs (117 atoms): 228 to 283 s each on 4 vCPUs (AMD EPYC 9755, Intel Xeon)."]}